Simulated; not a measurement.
{"formula": "Cs3As2Cl9", "space_group": "P-3m1", "property": "spin–orbit splittings at the band edges", "method": {"name": "r²SCAN with spin–orbit coupling", "program": "dft", "known_error": "In our tests on 11 semiconductors with no atom heavier than tellurium, r²SCAN's split-off energies were typically 5% under the measured ones (in Carrier and Wei, arXiv:cond-mat/0403409), while its gaps are usually too narrow, and its spin splittings have had only one test against measurement (Sakano et al., arXiv:1205.3005)."}, "notes": ["The bands, and so the gap, were made self-consistent with spin–orbit coupling, with no atom moved.", "The crystal has an inversion, which with time reversal keeps every level twofold, so no band's spins are split.", "The remaining notes are on the crystal's structure and ground state.", "The gap of a halide in r²SCAN+rVV10 is typically 25 to 35% too narrow, by our tests."], "values": {"r²SCAN_gap_without_the_coupling_eV": 2.67, "r²SCAN_gap_with_the_coupling_eV": 2.65, "valence_top_at": "Γ", "conduction_bottom_at": "Γ", "valence_spin_splitting_meV": 0, "valence_spin_splitting_coefficient_α_eV_Å": 0, "conduction_spin_splitting_meV": 0, "conduction_spin_splitting_coefficient_α_eV_Å": 0}, "structure": {"cell": {"a": 7.312, "c": 8.916}, "sites": [["Cs", "1a", 0, 0, 0], ["Cs", "2d", "1/3", "2/3", 0.3238], ["As", "2d", "1/3", "2/3", 0.8123], ["Cl", "3e", 0.5, 0, 0], ["Cl", "6i", 0.1782, 0.8218, 0.6696]], "relaxed_in": "r²SCAN+rVV10", "starting_structure": "a calculated one, made by putting other elements into a structure from the Materials Project or the Crystallography Open Database and relaxing it with the learned potential PET-OMat"}, "ground_state": {"method": "r²SCAN+rVV10", "program": "dft", "energy_above_hull_meV_per_atom": 0, "magnetic_order": "none"}, "notes_on_the_results": {"notes": ["Without the coupling, neither edge is a threefold level that lies clear of the other bands, so no split-off energy is given."]}, "run_times": {"this_property": ["r²SCAN single point, 2 runs (14 atoms): 12 s (36 k-points) and 19 s (5×5×5 k-mesh) on 4 vCPUs (Intel Xeon).", "r²SCAN single point with band energies, 3 runs (14 atoms, 36 k-points): from 16 s (bands at 14 k-points) to 35 s (bands at 24 k-points) on 4 vCPUs (Intel Xeon), summing to 67 s.", "r²SCAN+SOC single point with band energies (14 atoms, 36 k-points, with a search for the band edges over many further k-points): 13 s on 16 vCPUs (Intel Xeon).", "Together these used 10 vCPU-minutes."]}}